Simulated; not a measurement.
{"formula": "MgCrF6", "space_group": "P312", "property": "refractive index and optical absorption", "method": {"name": "r²SCAN+U by independent particles, moved to HSE06's gap, without excitons, local fields, phonons or spin–orbit coupling", "program": "dft", "known_error": "We have no test on magnets, and in our tests on 54 other crystals with direct gaps over 1.2 eV, it missed the refractive index measured below the gap by 3% on average."}, "notes": ["The onsets share the error of HSE06's gap. In our tests on 44 magnetic insulators of 3d metals, HSE06 missed the measured gap, mostly an edge of absorption, by 0.7 eV on average, and was usually too wide.", "The remaining notes are on the crystal's structure and ground state.", "In our tests on five chlorides and bromides, the gap in r²SCAN with a U was up to 1.5 eV too narrow. We have tested no fluoride, whose gap may be several eV too narrow.", "r²SCAN+U can choose the wrong magnetic order, or give one to a crystal that really has none."], "caution": "Some of these results are doubtful; see the notes after them.", "structure": {"cell": {"a": 4.783, "c": 4.504}, "sites": [["Mg", "1a", 0, 0, 0], ["Cr", "1d", "1/3", "2/3", 0.5], ["F", "6l", 0.0294, 0.352, 0.2614]], "relaxed_in": "r²SCAN+U (U = 1 eV on Cr)", "starting_structure": "a calculated one from the Alexandria database"}, "values": {"refractive_index_at_long_wavelengths": 1.61, "electronic_permittivity": 2.61, "refractive_index_at_589_nm": 1.64, "refractive_index_at_589_nm_by_polarisation": {"across c": 1.64, "along c": 1.65}, "birefringence_at_long_wavelengths": 0.015, "birefringence_at_589_nm": 0.012, "abbe_number": 25, "onset_of_direct_absorption_at_1_per_μm_eV": 3.21, "onset_above_band_gap_eV": 0.08, "onset_of_direct_absorption_at_10_per_μm_eV": 4.74, "direct_absorption_at_589_nm_per_μm": 0, "efficiency_of_an_ideal_solar_cell_0.5_μm_thick_by_direct_absorption_percent": 1.5}, "ground_state": {"method": "r²SCAN+U", "program": "dft", "energy_above_hull_meV_per_atom": 21, "magnetic_order": "antiferromagnetic", "kind_of_order_is_decided_in_this_method": false}, "notes_on_the_results": {"notes": ["Every transition is moved up by 2.05 eV, which makes the least direct gap 3.21 eV, as in HSE06. The band gap in HSE06 is 3.14 eV, and without phonons nothing is absorbed between the two.", "The transition across r²SCAN+U's least direct gap is forbidden or nearly so: its Kane energy 2|p|²/m is under 0.01 eV. No transition at that point up to 3.0 eV higher has a mean Kane energy of 1 eV.", "Some polarisation reaches 1 per μm at 3.21 eV, but from 3.52 to 4.68 eV none does, and only at 4.69 eV do they all. By axis, it is first reached at 3.21 eV across c and 4.69 eV along c. In between, the strongest absorption falls back to 0.00 per μm, at 3.70 eV.", "Up to 10 eV, the mean ε₂, smoothed by 0.1 eV, has peaks of 1.8 at 5.0 eV, 1.1 at 6.7 eV, 2.4 at 8.5 eV and 4.4 at 9.8 eV.", "Sunlight (AM1.5G) offers 1.2 mA/cm² above the band gap of 3.14 eV, of which a film 500 nm thick on a mirror, with no reflection at its front, absorbs 0.6 by direct transitions. With only the radiative loss of a perfect absorber with that gap, a film's efficiency would be 1.5%. That is as uncertain as the absorption near the edge.", "The shift exceeds the gap that it corrects, so the strength of the absorption near the edge is uncertain. Where that absorption is strong, the index is uncertain too, even at long wavelengths. In a magnet one shift for all transitions is crude, and those within an ion's own shell, which colour many such crystals, are missing.", "A weaker band lies below the main absorption, and the onset at 1 per μm may be either's.", "The remaining notes are on the crystal's structure and ground state.", "The crystal lies 21 meV per atom above another structure of this formula, a measured one (COD 1525281) in space group R-3.", "The magnetic order is undecided, since the lowest states are too close to rank with confidence.", "The gap depends on the order: in r²SCAN+U and on the same k-points, another state, with a net moment of 2.0 μB per formula unit, has a gap that is 0.18 eV narrower."]}, "run_times": {"this_property": ["HSE06 single point with band energies (16 atoms, 48 k-points, bands at 2 k-points, spin-polarised): 48 s on 16 vCPUs (AMD EPYC).", "r²SCAN+U single point with independent-particle optics (16 atoms, 256 k-points, 118 bands, k·p interpolation between the k-points, spin-polarised): 44 s on 16 vCPUs (AMD EPYC).", "r²SCAN+U single point with independent-particle optics (16 atoms, 256 k-points, 1 k-point for the optics, 31 empty bands, spin-polarised): 20 s on 16 vCPUs (AMD EPYC).", "Together these used 30 vCPU-minutes."]}}